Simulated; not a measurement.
{"formula": "Cs3In2Cl9", "space_group": "R-3c", "property": "electric field gradients and quadrupole couplings", "method": {"name": "r²SCAN+rVV10", "program": "dft", "known_error": "In our tests on 74 crystals, 83 quadrupole couplings of various elements lay typically 10% from the measured ones, and within 25% four times in five, though small ones can be far off."}, "notes": ["The gradients are for atoms at rest. Vzz is the tensor's principal value of largest size. A coupling is the size of eQVzz/h, for the isotope's tabulated quadrupole moment Q (Stone, IAEA, INDC(NDS)-0833, 2021). A site's number counts its element's sites in the structure's order.", "Spin–orbit coupling is left out, which can move the gradients at and beside In. In our tests it moved some heavy elements' by next to nothing, and Bi's in Bi₂Se₃ by over half.", "The remaining notes are on the crystal's structure and ground state.", "The gap of a halide in r²SCAN+rVV10 is typically 25 to 35% too narrow, by our tests."], "structure": {"cell": {"a": 12.637, "c": 18.01}, "sites": [["Cs", "18e", 0.3398, 0, 0.25], ["In", "12c", 0, 0, 0.1505], ["Cl", "18e", 0.8456, 0, 0.25], ["Cl", "36f", 0.0036, 0.1733, 0.4117]], "relaxed_in": "r²SCAN+rVV10", "starting_structure": "a measured one from the Crystallography Open Database"}, "values": {"sites": {"Cs": {"Vzz_1e21_V_per_m2": 1.78, "asymmetry": 0.14, "isotope": "133Cs", "quadrupole_coupling_size_MHz": 0.147, "highest_NQR_line_MHz": 0.032}, "In": {"Vzz_1e21_V_per_m2": 4.85, "asymmetry": 0.0, "isotope": "115In", "quadrupole_coupling_size_MHz": 90.6, "highest_NQR_line_MHz": 15.1}, "Cl1": {"Vzz_1e21_V_per_m2": -9.03, "asymmetry": 0.13, "Vzz_axis": "at right angles to c", "isotope": "35Cl", "quadrupole_coupling_size_MHz": 17.8, "highest_NQR_line_MHz": 8.95}, "Cl2": {"Vzz_1e21_V_per_m2": 14.0, "asymmetry": 0.11, "Vzz_axis": "towards a neighbouring In", "isotope": "35Cl", "quadrupole_coupling_size_MHz": 27.6, "highest_NQR_line_MHz": 13.8}}}, "ground_state": {"method": "r²SCAN+rVV10", "program": "dft", "energy_above_hull_meV_per_atom": 0, "magnetic_order": "none"}, "notes_on_the_results": {"notes": ["By Löwdin's projections, Cl1's p orbital along the axis of Vzz holds 1.90 electrons, and the two across it 1.75 each on average; Cl2's p orbital along the axis of Vzz holds 1.66 electrons, and the two across it 1.88 each on average. These counts move charge from anions to cations, so they compare only between sites with like neighbours, and to about 0.03 electron. In our tests such counts followed large changes of a gradient, but not always those of about 10%."]}, "run_times": {"this_property": ["r²SCAN+rVV10 single point with electric field gradients (28 atoms, 50 k-points): 12 s on 16 vCPUs (AMD EPYC).", "r²SCAN+rVV10 single point (28 atoms, 50 k-points): 20 s on 16 vCPUs (AMD EPYC).", "Together these used 8.5 vCPU-minutes."]}}